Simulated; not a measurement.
{"step": "COH* → OH* + C*", "face": "Ru(0001)", "about": "Part of a network of reactions for the thermal atomic layer deposition of Ru on itself. The slab was cut from the crystal at rev-vdW-DF2's lattice (a = 2.711, c = 4.276 Å), and is 6.4 Å thick, with its lowest 50% of atoms held. In rev-vdW-DF2's tests of this slab with Cl, CO and an adatom, a finer k-mesh than the energies' moved an energy of adsorption by up to 0.01 eV (0.5%), a wider cell (where the site was the same) by 0.01 eV (0.6%), and more held layers by 0.07 eV (3.3%), where the percentages are of those energies' mean size.", "method": "Plane-wave PAW DFT in our DFT code. rev-vdW-DF2 made the structures and vibrations, from starts that learned potentials proposed, and r²SCAN+rVV10, optB88-vdW and RPBE are single points on those structures. optB88-vdW is close kin to rev-vdW-DF2, so their agreement shows little, and RPBE has no dispersion, so it binds large fragments too weakly. A star marks what is adsorbed. Each fragment is alone in its cell on a clean face, where a film that grows is crowded and rough. Energies are electronic, with no zero-point energy unless they say so. The slab is Ru64, with its lowest 32 atoms held, in a cell of 1.02 nm² by 22.5 Å, with a dipole correction. Its k-mesh is 2×2 shifted for structures and 3×3 shifted for energies, which are extrapolated from a Gaussian smearing of 0.2 eV. Each energy had a search for lower electronic states. rev-vdW-DF2's also tested for a magnet, and the other methods have spin only where it found one. Wavenumbers are with the slab held still, so by the reduced mass the stretch of a bond to one of its atoms is too low, by up to about half where that atom is much the lighter. Reactants and products are each at their lowest found, and apart, from runs that aren't among those timed here. Atoms count as bonded within 1.22 times the sum of their covalent radii plus 0.1 Å, and hollows of different stacking aren't told apart.", "search": "The learned potential PET-MAD began 18 scans and 40 guesses with the bonds half made, and refined the lowest, which it also tried at 24 other places. Another learned potential climbed from 32 copies of the lowest tops. DFT tried 1 of the lowest paths, and a lower one may exist. Moves between sites and conformers are taken to be faster than the step. One calculator jumped between all these structures, which is the likely cause of any warning on its trajectory's energy.", "known_errors": ["Against 15 barriers of small molecules on Ru, Rh, Ir and NiAl, derived from measurements (three are those of functionals that match molecular beams, one of them RPBE), the mean absolute error was 0.41 eV (46% of the mean size) in rev-vdW-DF2, 0.50 (55%) in r²SCAN+rVV10, 0.35 (39%) in optB88-vdW and 0.16 (18%) in RPBE. On average rev-vdW-DF2 put the 7 from the gas 0.56 eV (77%) too low, the 5 splittings on the surface 0.29 eV (31%) too low and the 3 recombinations 0.28 eV (22%) too high. In rev-vdW-DF2, 29 differences between them of over 0.2 eV (0.87 on average) were 58% off, and 86% had the right sign. So rev-vdW-DF2 missed our pass mark (0.2 eV and 25%, with differences under 50% off and 85% right in sign). RPBE met it. Trends between faces are barely tested. No measured case had a halogen, a precursor or a large ligand, or was on Mo or a silicide.", "A random 162 steps were searched again on PET-MAD alone, about three times as hard and from another seed. In rev-vdW-DF2 its top was over 0.1 eV lower (about 14% of a typical barrier) in 24, and that much higher in 11. Only 10 of the lower ones were converged saddles that lead to the products, and those were at most 0.5 eV lower.", "As a test of the program alone, VASP made r²SCAN+rVV10 single points on the same structures for 1099 steps of smaller fragments without spin. Its barriers differed from our DFT code's by a mean 0.004 eV (0.6% of their mean size), and by at most 0.03."], "outcome": "The top is a saddle that was converged on DFT's forces, with a negative curvature along its mode. DFT relaxations from its two sides gave the structures before and after it. Those could stop at 0.05 eV/Å, so either may be a shelf and no true minimum.", "top_above_the_reactants_eV": {"rev-vdW-DF2": 1.15, "r²SCAN+rVV10": 1.13, "optB88-vdW": 1.13, "RPBE": 1.24, "range": "0.11 eV, 9% of their mean size (0.02 eV without RPBE)"}, "reaction_energy_eV": {"rev-vdW-DF2": -0.27, "r²SCAN+rVV10": -0.45, "optB88-vdW": -0.27, "RPBE": -0.01, "range": "0.44 eV, 176% of their mean size (0.18 eV without RPBE)", "signs": "too near zero to tell"}, "rates": {"about": "By transition-state theory, at kT/h over the highest in free energy of the top and the two sides, with no tunnelling, diffusion or count of equivalent paths. Where two fragments meet, a constant is per site, and is to be multiplied by both coverages. The adsorbate's atoms vibrate harmonically on a rigid slab, with imaginary modes and those under 50 cm⁻¹ raised to that, which understates the entropy of what is loosely bound.", "°C": [200, 300, 400], "forward": {"rev-vdW-DF2_zero_point_change_to_the_top_eV": -0.04, "rev-vdW-DF2_prefactor_over_the_top_at_300_°C_per_s": "1.7e+12", "log10_rate_constant_per_s": {"rev-vdW-DF2": [0.5, 2.5, 4.0], "r²SCAN+rVV10": [0.6, 2.7, 4.1], "optB88-vdW": [0.6, 2.7, 4.1], "RPBE": [-0.5, 1.7, 3.3], "range": [1.1, 1.0, 0.8], "range_without_RPBE": [0.1, 0.2, 0.1]}}, "backward": {"rev-vdW-DF2_zero_point_change_to_the_top_eV": -0.01, "rev-vdW-DF2_prefactor_over_the_top_at_300_°C_per_s": "8.5e+12", "log10_rate_constant_per_s": {"rev-vdW-DF2": [-2.0, 0.6, 2.5], "r²SCAN+rVV10": [-3.8, -0.8, 1.2], "optB88-vdW": [-1.9, 0.7, 2.5], "RPBE": [-0.2, 2.1, 3.7], "range": [3.6, 2.9, 2.5], "range_without_RPBE": [1.9, 1.5, 1.3]}}}, "in_rev-vdW-DF2": {"apart": {"COH*": "C to 3 Ru", "C*": "C to 3 Ru", "OH*": "O to 3 Ru"}, "along_the_path": {"before": {"eV_against_the_top_on_the_structures_mesh": -1.15, "parting_C1–O2_Å": 1.35, "bonded": "C to 3 Ru"}, "top": {"eV_against_the_top_on_the_structures_mesh": 0.0, "parting_C1–O2_Å": 2.02, "bonded": "C to 3 Ru; O to 1 Ru"}, "after": {"eV_against_the_top_on_the_structures_mesh": -1.29, "parting_C1–O2_Å": 3.32, "bonded": "C to 3 Ru; O to 3 Ru"}}, "at_the_top": {"bonds_to_the_slab_Å": {"C1–Ru(s)": [1.91, 1.92, 2.01], "O2–Ru(s)": [2.1]}, "own_bonds_Å": {"O2–H3": 0.98}, "bader_charge_e": -0.83, "bader_charges_e": {"C1": -0.45, "O2": -0.91, "H3": 0.53}, "work_function_eV": {"clean": 5.3, "with_it": 5.37}, "d_band_centre_of_the_bonded_atoms_when_clean_eV": -1.46, "largest_move_of_a_slab_atom_Å": 0.13, "wavenumbers_cm-1": "260i 108 368 419 446 500 561 772 3596", "structure_Å": "C1 0.00 0.00 1.08; O2 -0.13 1.71 2.15; H3 0.77 1.79 2.52; Ru(s) -1.44 -0.75 0.08; Ru(s) 1.45 -0.74 0.08; Ru(s) 0.01 1.73 0.06"}}, "run_times": ["a search for a fragment's poses with the learned potential PET-MAD (67 atoms): 118 s on 16 vCPUs (AMD EPYC).", "a search for a step's saddles with the learned potential PET-MAD (67 atoms): 505 s on 16 vCPUs (AMD EPYC).", "rev-vdW-DF2 search for a saddle and its ends in our DFT code, with the learned potential PET-MAD choosing the steps (67 atoms): 411 s on 16 vCPUs (AMD EPYC).", "rev-vdW-DF2 relaxation of a slab in our DFT code (64 atoms): 29 s on 16 vCPUs (AMD EPYC).", "rev-vdW-DF2 single point on a slab in our DFT code, with a search for lower electronic states, 3 runs (64 to 67 atoms): 16 to 310 s each on 16 vCPUs (AMD EPYC).", "r²SCAN+rVV10 single point on a slab in our DFT code, with a search for lower electronic states, 2 runs (64 to 67 atoms): 117 to 130 s each on 16 vCPUs (AMD EPYC).", "optB88-vdW single point on a slab in our DFT code, with a search for lower electronic states, 2 runs (64 to 67 atoms): 32 to 47 s each on 16 vCPUs (AMD EPYC).", "RPBE single point on a slab in our DFT code, with a search for lower electronic states, 2 runs (64 to 67 atoms): 24 to 31 s each on 16 vCPUs (AMD EPYC).", "searches for saddles and their ends with a learned potential, and not DFT (67 atoms): 19 s on one shared H100.", "rev-vdW-DF2 force constants of an adsorbate by finite differences in our DFT code (67 atoms): 182 s on 16 vCPUs (AMD EPYC)."]}